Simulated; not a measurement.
{"formula": "Sr3Mg4Ga4", "space_group": "Immm", "property": "relaxed structure and formation energy", "method": {"name": "r²SCAN", "program": "dft", "known_error": "On alloys and other crystals with few anions or none in our tests, it missed measured formation enthalpies by 0.05 eV per atom and volumes by 1.5% on average. Its competing phases and elements may have used any of our builds. Put on one zero, their energies agreed within 0.13 meV per atom in nine of ten, but about one magnetic run in fifty ended in another state."}, "notes": ["A learned potential took the relaxation's first steps, and DFT finished it. No distortion of lower symmetry was looked for, except any that an order of spins or orbitals brings, so the crystal may be unstable against one.", "The hull is built from a list of measured and predicted phases of these elements, in the same method. Most of those were relaxed by a learned potential and then loosely by DFT, which in a few left the potential's cell as it was.", "The states at the Fermi level are averaged over about 0.1 eV.", "A label such as Sr1 counts that element's sites, in the structure's order.", "The formation energy is relative to fcc Sr (ferromagnetic in r²SCAN, unlike the real metal; the moments lower that metal by about 8 meV per Sr atom), hcp Mg and α-Ga."], "caution": "Some of these results are doubtful; see the notes after them.", "values": {"formation_energy_eV_per_atom": -0.327, "energy_above_hull_meV_per_atom": 59, "cohesive_energy_eV_per_atom": 2.47, "band_gap_eV": 0.0, "states_at_fermi_level_per_eV_per_atom": 0.48, "unenhanced_sommerfeld_coefficient_mJ_per_K2_per_mol_of_atoms": 1.14, "density_g_per_cm3": 3.64, "volume_Å3_per_atom": 26.51, "magnetic_order": "none", "dimensions_of_bonding": 3, "is_polar": false, "nearest_neighbours_Å": {"Ga–Ga": 2.61, "Mg–Ga": 2.74, "Sr–Ga": 3.4}, "neighbours": {"Sr1": "8 Ga at 3.44 Å and 4 Mg at 3.48 Å", "Sr2": "6 Ga (4 at 3.40 and 2 at 3.66 Å) and 8 Mg (4 at 3.52, 2 at 3.60 and 2 at 3.85 Å)", "Mg1": "4 Ga (2 at 2.81 and 2 at 2.90 Å), 4 Mg at 3.18 Å and 4 Sr (2 at 3.60 and 2 at 3.85 Å)", "Mg2": "3 Ga (1 at 2.74 and 2 at 2.77 Å) and 6 Sr (2 at 3.48 and 4 at 3.52 Å)", "Ga1": "1 Ga at 2.61 Å, 2 Mg at 2.77 Å and 6 Sr (4 at 3.44 and 2 at 3.66 Å)", "Ga2": "5 Mg (1 at 2.74, 2 at 2.81 and 2 at 2.90 Å) and 4 Sr at 3.40 Å"}, "lowest_mixture_of_other_formulas": [{"formula": "SrMgGa", "space_group": "P4/nmm", "share_of_atoms": 0.545, "formation_energy_eV_per_atom": -0.382, "structure_is_from": "Alexandria"}, {"formula": "SrMg2Ga2", "space_group": "I4/mmm", "share_of_atoms": 0.455, "formation_energy_eV_per_atom": -0.39, "structure_is_from": "OQMD"}], "energy_above_that_mixture_meV_per_atom": 59}, "structure": {"cell": {"a": 4.268, "b": 4.711, "c": 29.008}, "sites": [["Sr", "2a", 0, 0, 0], ["Sr", "4j", 0.5, 0, 0.3525], ["Mg", "4i", 0, 0, 0.2524], ["Mg", "4j", 0.5, 0, 0.095], ["Ga", "4i", 0, 0, 0.455], ["Ga", "4j", 0.5, 0, 0.1896]], "relaxed_in": "r²SCAN", "before_relaxation": {"source": "a calculated one from the Alexandria database", "space_group": "Immm", "cell": {"a": 4.179, "b": 4.776, "c": 29.474}, "sites": [["Sr", "2a", 0, 0, 0], ["Sr", "4j", 0.5, 0, 0.3526], ["Mg", "4i", 0, 0, 0.2535], ["Mg", "4j", 0.5, 0, 0.0948], ["Ga", "4i", 0, 0, 0.4542], ["Ga", "4j", 0.5, 0, 0.189]]}}, "notes_on_the_results": {"notes": ["Another structure of this formula, one from Alexandria in space group Immm too but with its atoms arranged differently, lies 21 meV per atom below the crystal. That structure has a formation energy of −0.348 eV per atom and 25.8 Å³ per atom, and is listed with 11 atoms in its primitive cell. On its own mesh of k-points, that structure's gap is zero in r²SCAN.", "No moments survive from a start with parallel spins."]}, "run_times": {"relaxation_and_ground_state": ["The learned potential PET-MAD, first guess at the structure, which DFT may not use (11 atoms): 11 s on 4 vCPUs (Intel Xeon).", "r²SCAN single point, 4 runs (11 atoms): from 7 s (120 k-points, light settings) to 26 s (320 k-points) on 4 vCPUs (AMD EPYC), summing to 67 s.", "r²SCAN relaxation, 2 runs (11 atoms): 14 s (144 k-points, 12 steps) and 25 s (320 k-points, 8 steps) on 16 vCPUs (AMD EPYC).", "r²SCAN single point with band energies (11 atoms, 144 k-points, bands at 156 k-points): 10 s on 16 vCPUs (AMD EPYC).", "Together these used 18 vCPU-minutes."]}}